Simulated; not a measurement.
{"material": "NbRh on β-Ga₂O₃(100)", "family": "contacts to zinc oxide and gallium oxide", "design": {"semiconductor": "beta-Ga2O3", "face": "(100)", "contact": "NbRh"}, "name": "NbRh on β-Ga₂O₃(100)", "semiconductor": "beta-Ga2O3", "semiconductor_face": "(100)", "contact": "NbRh", "contact_structure": "relaxed from COD 2310202", "contact_space_group": "P4/mmm", "spin": "none, so any magnetic order is left out", "terminating_element": null, "segregated_element": null, "method": "Periodic cells of alternating semiconductor and contact, each with two interfaces and its own orientation of the contact, which takes the strain. The learned potential PET-MAD chose each cell's endings and arrangement. The DFT code then relaxed all but the semiconductor's middle in r²SCAN (PAW, 480 eV). A barrier joins r²SCAN's Fermi level to the bulk's HSE06 band edges through the electrostatic potential in that middle. It and the interface energy are means of the cell's two interfaces. The interface energy is against the bulk semiconductor and the strained contact, whose strain energy is the learned potential's, at the chemical potentials given, which are in the middle of any range that is left free, and against the pure element for any added atoms. That with no reservoir has each cell at the potentials that favour it least, of those that the two crystals allow. A relaxation has settled once its forces are under 0.12 eV/Å and the next step promises under 0.03 eV, or once they are under 0.35 eV/Å and two steps have gained under 0.03 eV.", "check_against_measurements": {"summary": "This method failed its comparison with measurements on such contacts. Against published electron barriers of 28 contacts on ZnO and β-Ga₂O₃, it was 0.57 eV off (root mean square), and 0.28 eV too low on average. The difference between two contacts was 0.75 eV off, which is worse than the 0.25 eV of predicting none, as it makes barriers vary with the metal far more than measured ones do. Compounds and interface energies are unchecked. That comparison came before the search was made to favour stoichiometric faces, and a rerun of most of its cases was still worse than predicting none. The calculated gaps of ZnO and β-Ga₂O₃ are only 2.50 and 4.19 eV, against a measured 3.35 (as quoted in Allen's thesis, University of Canterbury, 2008) and 4.88 (as quoted by Mock et al., Physical Review B 96, 245205, 2017), so hole barriers are probably too low. So these values are this method's, and aren't known to be a real contact's.", "properties": {}}, "notes": ["every interface is clean and at 0 K; the search lets the outer 3 to 4 Å of each crystal mix, which for a reactive metal can take up most or all of the contact, as that may be only 11 Å thick", "the search is short and can miss the lowest arrangement, and the barriers have no image lowering or band bending", "the k-mesh is shifted to leave out the zone's centre, so states at a band's very edge aren't sampled; a negative barrier means that the Fermi level lies in the band, and its size is rough", "in choosing the cells, any more or less O than a stoichiometric face has was priced at whichever end of the semiconductor's range of chemical potentials favours it least"], "caution": "Some of these results are doubtful; see the notes after them.", "electron_barrier_eV": 0.41, "hole_barrier_eV": 3.78, "hse06_band_gap_eV": 4.19, "interface_energy_J_per_m2": -0.14, "interface_energy_with_no_reservoir_J_per_m2": 1.0, "values_are": "means over the cells", "cells_without_a_result": 0, "barrier_standard_error_eV": 0.22, "barrier_standard_error_is": "from the difference between a cell's two interfaces", "chemical_potentials_against_the_elements_eV": {"Ga": -2.61, "O": -1.74, "Nb": -0.45, "Rh": -0.45}, "cells": [{"contact_face": "(100)", "contact_strains_percent": [2.5, -5.8], "area_angstrom2": 52.9, "formula": "Ga53Nb23O83Rh20", "electron_barrier_eV": 0.72, "hole_barrier_eV": 3.47, "interface_energy_J_per_m2": -0.51, "rough_electron_barriers_at_the_semiconductors_upper_and_lower_faces_from_the_field_in_its_middle_eV": [0.88, 0.55], "k_mesh": [4, 4, 1], "largest_force_eV_per_angstrom": 0.094, "relaxation_settled": true, "thickest_mixed_layer_angstrom": 1.6, "contact_atoms": 43, "contact_atoms_over_3.6_angstrom_from_the_semiconductors": 19, "structure_from_the_learned_potential": {"lattice_angstrom": [[3.038, 5.808, 0.0], [-6.077, 5.808, 0.0], [-1.982, 1.225, 40.08]], "species": ["Nb", "Nb", "Nb", "Nb", "Nb", "Rh", "Rh", "Rh", "Rh", "Rh", "Ga", "Nb", "Ga", "Nb", "Nb", "Nb", "Nb", "O", "O", "O", "O", "O", "O", "O", "O", "O", "O", "Ga", "O", "Ga", "Ga", "Ga", "Ga", "Ga", "O", "O", "O", "O", "O", "O", "Ga", "Ga", "Ga", "Ga", "Ga", "Ga", "O", "O", "O", "O", "O", "O", "O", "O", "O", "O", "O", "O", "Ga", "Ga", "Ga", "Ga", "Ga", "Ga", "O", "O", "O", "O", "O", "O", "Ga", "Ga", "Ga", "Ga", "Ga", "Ga", "O", "O", "O", "O", "O", "O", "O", "O", "O", "O", "O", "O", "Ga", "Ga", "Ga", "Ga", "Ga", "Ga", "O", "O", "O", "O", "O", "O", "Ga", "Ga", "Ga", "Ga", "Ga", "Ga", "O", "O", "O", "O", "O", "O", "O", "O", "O", "O", "O", "O", "Ga", "Ga", "Ga", "Ga", "Ga", "Ga", "O", "O", "O", "O", "O", "O", "Ga", "Ga", "Ga", "Ga", "Ga", "Ga", "O", "O", "O", "O", "O", "O", "O", "O", "O", "O", "O", "Nb", "Nb", "O", "Nb", "Ga", "Ga", "Ga", "Rh", "Rh", "Rh", "Rh", "Rh", "Nb", "Nb", "Nb", "Nb", "Nb", "Rh", "Rh", "Rh", "Rh", "Rh", "Nb", "Nb", "Nb", "Nb", "Nb", "Rh", "Rh", "Rh", "Rh", "Rh"], "cartesian_positions_angstrom": [[-0.734, 2.882, -17.562], [-0.16, 7.625, -17.234], [1.73, 4.089, -17.09], [-2.443, 6.376, -17.062], [-4.876, 5.261, -16.994], [1.877, 6.477, -15.894], [-4.612, 7.6, -15.807], [-2.181, 8.764, -15.817], [-0.372, 5.143, -15.824], [-2.776, 4.031, -15.661], [-0.564, 2.851, -14.915], [-0.173, 7.239, -14.126], [-5.777, 6.311, -14.001], [-2.986, 7.181, -13.855], [1.498, 4.439, -13.458], [-1.47, 9.948, -13.387], [-1.485, 4.578, -13.148], [-0.029, 3.118, -12.852], [-3.157, 8.842, -12.833], [0.13, 5.81, -12.75], [-2.901, 2.944, -12.736], [-3.142, 5.594, -12.724], [1.56, 4.277, -11.119], [-1.576, 10.013, -11.089], [-1.483, 4.277, -10.994], [-4.559, 7.442, -10.943], [-1.561, 7.43, -10.926], [0.01, 2.84, -10.824], [-1.482, 1.638, -10.86], [0.002, 8.58, -10.778], [-3.062, 8.685, -10.752], [-4.561, 5.801, -10.078], [1.527, 5.807, -10.037], [-1.523, 5.842, -9.977], [-6.061, 5.79, -9.013], [-3.07, 5.818, -9.006], [0.017, 5.848, -8.994], [0.022, 2.956, -8.901], [-3.051, 2.946, -8.889], [-3.044, 8.743, -8.862], [-1.509, 2.933, -7.86], [-1.519, 8.749, -7.816], [1.512, 2.936, -7.815], [-3.037, 11.556, -7.044], [-3.044, 5.741, -7.038], [0.004, 5.747, -7.035], [-1.518, 4.543, -6.997], [1.521, 4.545, -6.958], [-4.558, 4.539, -6.947], [1.527, 7.155, -6.904], [-1.521, 7.145, -6.897], [-4.561, 7.145, -6.889], [-3.034, 5.964, -5.062], [-0.003, 0.158, -5.059], [-0.0, 5.965, -5.062], [-3.038, 8.578, -4.931], [0.0, 2.77, -4.931], [0.0, 8.578, -4.931], [-1.519, 7.369, -4.864], [-4.557, 7.369, -4.864], [-1.519, 1.561, -4.864], [-3.038, 4.38, -4.054], [-3.038, 10.188, -4.054], [0.0, 4.38, -4.054], [-1.519, 4.423, -3.02], [-4.557, 4.423, -3.02], [1.519, 4.423, -3.02], [-1.519, 7.234, -2.931], [-4.557, 7.234, -2.931], [1.519, 7.234, -2.931], [0.0, 7.276, -1.897], [-3.038, 7.276, -1.897], [0.0, 1.469, -1.897], [-1.519, 4.288, -1.087], [-1.519, 10.096, -1.087], [1.519, 4.288, -1.087], [0.0, 3.079, -1.02], [-3.038, 3.079, -1.02], [-3.038, 8.886, -1.02], [0.0, 5.69, -0.913], [-3.038, 5.69, -0.913], [-3.038, 11.498, -0.913], [-1.519, 4.504, 0.913], [-4.557, 4.504, 0.913], [1.519, 4.504, 0.913], [-1.519, 7.116, 1.02], [-4.557, 7.116, 1.02], [1.519, 7.116, 1.02], [0.0, 5.907, 1.087], [-3.038, 5.907, 1.087], [0.0, 0.099, 1.087], [-1.519, 2.918, 1.897], [-1.519, 8.726, 1.897], [1.519, 2.918, 1.897], [0.0, 2.961, 2.931], [-3.038, 2.961, 2.931], [-3.038, 8.769, 2.931], [0.0, 5.772, 3.02], [-3.038, 5.772, 3.02], [-3.038, 11.58, 3.02], [1.519, 5.814, 4.054], [-1.519, 5.814, 4.054], [-4.557, 5.814, 4.054], [0.0, 2.826, 4.864], [0.0, 8.634, 4.864], [-3.038, 8.634, 4.864], [-4.557, 7.424, 4.931], [-1.519, 1.616, 4.931], [-1.519, 7.424, 4.931], [1.521, 4.23, 5.058], [-1.52, 4.23, 5.057], [-1.52, 10.038, 5.058], [-0.003, 3.047, 6.89], [-3.032, 3.048, 6.894], [-3.041, 8.856, 6.9], [-0.005, 5.664, 6.949], [-3.034, 5.657, 6.963], [-3.041, 11.456, 6.978], [-4.553, 4.453, 7.027], [1.506, 4.455, 7.035], [-1.516, 4.453, 7.044], [-0.001, 1.456, 7.833], [-3.032, 7.258, 7.838], [0.002, 7.26, 7.835], [-4.559, 7.241, 8.883], [1.521, 7.24, 8.886], [-1.513, 7.263, 8.892], [-1.499, 10.168, 8.978], [1.478, 4.376, 8.994], [-1.504, 4.392, 9.01], [-3.042, 10.164, 9.947], [-3.031, 4.38, 10.027], [-0.01, 4.4, 10.087], [-4.554, 7.41, 10.782], [-1.511, 7.416, 10.798], [-1.526, 1.531, 10.794], [-3.057, 8.587, 10.886], [0.034, 8.571, 10.907], [-0.009, 2.745, 10.915], [-3.035, 5.962, 11.037], [-0.02, 0.065, 11.041], [0.007, 5.965, 11.133], [-4.488, 4.358, 12.701], [-4.593, 7.074, 12.766], [-1.589, 7.25, 12.769], [1.621, 7.127, 12.811], [-1.464, 4.529, 12.948], [-2.98, 11.326, 13.176], [-3.012, 5.758, 13.244], [1.364, 4.67, 13.268], [-0.072, 6.003, 13.498], [-1.43, 2.884, 13.862], [-1.636, 8.793, 14.185], [-4.664, 7.71, 14.559], [-3.772, 9.816, 15.377], [-4.551, 5.416, 15.616], [-2.166, 6.563, 15.633], [0.194, 7.894, 15.661], [-0.245, 3.148, 15.906], [-0.646, 0.703, 16.728], [-2.478, 4.344, 17.048], [-0.056, 5.496, 16.953], [-1.892, 8.949, 17.078], [-4.272, 7.667, 17.241], [-2.236, 6.578, 18.579], [1.966, 4.292, 18.394], [0.233, 7.631, 18.478], [-4.718, 5.419, 18.547], [-0.396, 2.998, 18.585], [-1.988, 8.878, 20.007], [-0.766, 0.709, 19.878], [-2.637, 4.143, 19.834], [-4.375, 7.756, 20.092], [-0.221, 5.281, 19.94], [-2.315, 6.487, 21.406], [1.856, 4.299, 21.411], [0.165, 7.512, 21.394], [-4.82, 5.425, 21.442], [-0.476, 2.934, 21.466]]}, "structure_relaxed_in_r2scan": {"lattice_angstrom": [[3.038, 5.808, 0.0], [-6.077, 5.808, 0.0], [-1.913, 1.394, 39.996]], "species": ["Nb", "Nb", "Nb", "Nb", "Nb", "Rh", "Rh", "Rh", "Rh", "Rh", "Ga", "Nb", "Ga", "Nb", "Nb", "Nb", "Nb", "O", "O", "O", "O", "O", "O", "O", "O", "O", "O", "Ga", "O", "Ga", "Ga", "Ga", "Ga", "Ga", "O", "O", "O", "O", "O", "O", "Ga", "Ga", "Ga", "Ga", "Ga", "Ga", "O", "O", "O", "O", "O", "O", "O", "O", "O", "O", "O", "O", "Ga", "Ga", "Ga", "Ga", "Ga", "Ga", "O", "O", "O", "O", "O", "O", "Ga", "Ga", "Ga", "Ga", "Ga", "Ga", "O", "O", "O", "O", "O", "O", "O", "O", "O", "O", "O", "O", "Ga", "Ga", "Ga", "Ga", "Ga", "Ga", "O", "O", "O", "O", "O", "O", "Ga", "Ga", "Ga", "Ga", "Ga", "Ga", "O", "O", "O", "O", "O", "O", "O", "O", "O", "O", "O", "O", "Ga", "Ga", "Ga", "Ga", "Ga", "Ga", "O", "O", "O", "O", "O", "O", "Ga", "Ga", "Ga", "Ga", "Ga", "Ga", "O", "O", "O", "O", "O", "O", "O", "O", "O", "O", "O", "Nb", "Nb", "O", "Nb", "Ga", "Ga", "Ga", "Rh", "Rh", "Rh", "Rh", "Rh", "Nb", "Nb", "Nb", "Nb", "Nb", "Rh", "Rh", "Rh", "Rh", "Rh", "Nb", "Nb", "Nb", "Nb", "Nb", "Rh", "Rh", "Rh", "Rh", "Rh"], "cartesian_positions_angstrom": [[-0.697, 2.888, -17.532], [-0.172, 7.545, -17.223], [1.843, 4.12, -16.997], [-2.41, 6.26, -16.833], [-4.818, 5.296, -16.88], [1.854, 6.497, -15.841], [-4.633, 7.681, -15.782], [-2.145, 8.686, -15.765], [-0.288, 5.031, -15.785], [-2.728, 3.937, -15.582], [-0.584, 2.793, -14.789], [-0.247, 7.275, -14.172], [-5.732, 6.294, -14.025], [-3.122, 7.202, -13.751], [1.486, 4.508, -13.547], [-1.468, 9.991, -13.358], [-1.486, 4.657, -13.156], [-0.048, 3.192, -12.849], [-3.189, 8.918, -12.819], [0.162, 5.848, -12.764], [-2.901, 2.938, -12.726], [-3.112, 5.606, -12.612], [1.537, 4.254, -11.008], [-1.576, 10.017, -11.055], [-1.484, 4.275, -10.981], [-4.556, 7.448, -10.939], [-1.57, 7.446, -10.899], [0.019, 2.877, -10.83], [-1.466, 1.646, -10.822], [0.014, 8.588, -10.791], [-3.073, 8.719, -10.733], [-4.559, 5.815, -10.071], [1.527, 5.817, -10.008], [-1.529, 5.847, -9.981], [-6.052, 5.801, -8.981], [-3.068, 5.82, -8.982], [0.002, 5.859, -8.966], [0.022, 2.95, -8.878], [-3.049, 2.946, -8.88], [-3.041, 8.735, -8.833], [-1.51, 2.935, -7.864], [-1.512, 8.752, -7.816], [1.51, 2.942, -7.81], [-3.032, 11.556, -7.039], [-3.042, 5.741, -7.036], [-0.0, 5.747, -7.032], [-1.521, 4.537, -6.967], [1.521, 4.55, -6.937], [-4.556, 4.536, -6.921], [1.524, 7.158, -6.878], [-1.52, 7.151, -6.87], [-4.558, 7.15, -6.862], [-3.034, 5.97, -5.036], [-0.004, 0.164, -5.035], [-0.0, 5.971, -5.037], [-3.038, 8.578, -4.931], [0.0, 2.77, -4.931], [0.0, 8.578, -4.931], [-1.519, 7.369, -4.864], [-4.557, 7.369, -4.864], [-1.519, 1.561, -4.864], [-3.038, 4.38, -4.054], [-3.038, 10.188, -4.054], [0.0, 4.38, -4.054], [-1.519, 4.423, -3.02], [-4.557, 4.423, -3.02], [1.519, 4.423, -3.02], [-1.519, 7.234, -2.931], [-4.557, 7.234, -2.931], [1.519, 7.234, -2.931], [0.0, 7.276, -1.897], [-3.038, 7.276, -1.897], [0.0, 1.469, -1.897], [-1.519, 4.288, -1.087], [-1.519, 10.096, -1.087], [1.519, 4.288, -1.087], [0.0, 3.079, -1.02], [-3.038, 3.079, -1.02], [-3.038, 8.886, -1.02], [0.0, 5.69, -0.913], [-3.038, 5.69, -0.913], [-3.038, 11.498, -0.913], [-1.519, 4.504, 0.913], [-4.557, 4.504, 0.913], [1.519, 4.504, 0.913], [-1.519, 7.116, 1.02], [-4.557, 7.116, 1.02], [1.519, 7.116, 1.02], [0.0, 5.907, 1.087], [-3.038, 5.907, 1.087], [0.0, 0.099, 1.087], [-1.519, 2.918, 1.897], [-1.519, 8.726, 1.897], [1.519, 2.918, 1.897], [0.0, 2.961, 2.931], [-3.038, 2.961, 2.931], [-3.038, 8.769, 2.931], [0.0, 5.772, 3.02], [-3.038, 5.772, 3.02], [-3.038, 11.58, 3.02], [1.519, 5.814, 4.054], [-1.519, 5.814, 4.054], [-4.557, 5.814, 4.054], [0.0, 2.826, 4.864], [0.0, 8.634, 4.864], [-3.038, 8.634, 4.864], [-4.557, 7.424, 4.931], [-1.519, 1.616, 4.931], [-1.519, 7.424, 4.931], [1.519, 4.224, 5.032], [-1.52, 4.224, 5.033], [-1.52, 10.031, 5.031], [-0.001, 3.045, 6.866], [-3.037, 3.042, 6.869], [-3.039, 8.85, 6.871], [-0.004, 5.659, 6.93], [-3.037, 5.661, 6.931], [-3.037, 11.462, 6.937], [-4.553, 4.452, 7.027], [1.514, 4.455, 7.031], [-1.52, 4.453, 7.039], [0.001, 1.45, 7.828], [-3.039, 7.254, 7.837], [0.001, 7.254, 7.837], [-4.561, 7.242, 8.871], [1.526, 7.246, 8.86], [-1.52, 7.268, 8.868], [-1.505, 10.183, 8.962], [1.501, 4.356, 8.963], [-1.52, 4.384, 8.976], [-3.038, 10.158, 9.965], [-3.035, 4.378, 10.023], [-0.009, 4.381, 10.038], [-4.558, 7.394, 10.791], [-1.492, 7.369, 10.796], [-1.538, 1.5, 10.793], [-3.046, 8.565, 10.862], [0.031, 8.568, 10.877], [-0.018, 2.734, 10.877], [-3.048, 5.962, 11.026], [-0.023, 0.077, 11.033], [0.017, 5.966, 10.997], [-4.528, 4.364, 12.744], [-4.602, 7.093, 12.772], [-1.544, 7.177, 12.749], [1.564, 7.123, 12.817], [-1.491, 4.562, 12.958], [-3.007, 11.368, 13.214], [-3.023, 5.773, 13.26], [1.368, 4.671, 13.333], [-0.103, 6.009, 13.606], [-1.453, 2.899, 13.87], [-1.612, 8.901, 14.259], [-4.652, 7.775, 14.576], [-3.834, 9.965, 15.415], [-4.543, 5.466, 15.619], [-2.243, 6.75, 15.603], [0.176, 7.952, 15.672], [-0.252, 3.203, 15.891], [-0.616, 0.782, 16.71], [-2.444, 4.458, 17.051], [-0.062, 5.57, 16.837], [-1.846, 9.058, 17.11], [-4.248, 7.789, 17.268], [-2.181, 6.72, 18.548], [2.008, 4.459, 18.392], [0.34, 7.678, 18.456], [-4.64, 5.547, 18.567], [-0.332, 3.147, 18.588], [-1.91, 9.01, 19.98], [-0.673, 0.841, 19.894], [-2.529, 4.262, 19.788], [-4.328, 7.908, 20.155], [-0.135, 5.452, 19.924], [-2.211, 6.626, 21.359], [1.947, 4.47, 21.427], [0.263, 7.668, 21.378], [-4.72, 5.57, 21.459], [-0.371, 3.113, 21.445]]}}, {"contact_face": "(001)", "contact_strains_percent": [6.7, 1.9], "area_angstrom2": 35.3, "formula": "Ga34Nb14O53Rh12", "electron_barrier_eV": 0.3, "hole_barrier_eV": 3.89, "interface_energy_J_per_m2": -0.13, "rough_electron_barriers_at_the_semiconductors_upper_and_lower_faces_from_the_field_in_its_middle_eV": [0.85, -0.25], "k_mesh": [6, 4, 1], "largest_force_eV_per_angstrom": 0.253, "relaxation_settled": true, "thickest_mixed_layer_angstrom": 0.9, "contact_atoms": 26, "contact_atoms_over_3.6_angstrom_from_the_semiconductors": 11, "structure_from_the_learned_potential": {"lattice_angstrom": [[0.0, 5.808, 0.0], [-6.077, 0.0, 0.0], [-3.071, 1.281, 37.918]], "species": ["Rh", "Rh", "Rh", "Rh", "Nb", "Nb", "Nb", "Nb", "O", "O", "O", "O", "O", "O", "Ga", "Ga", "Ga", "Ga", "O", "O", "O", "O", "Ga", "Ga", "Ga", "Ga", "O", "O", "O", "O", "O", "O", "O", "O", "Ga", "Ga", "Ga", "Ga", "O", "O", "O", "O", "Ga", "Ga", "Ga", "Ga", "O", "O", "O", "O", "O", "O", "O", "O", "Ga", "Ga", "Ga", "Ga", "O", "O", "O", "O", "Ga", "Ga", "Ga", "Ga", "O", "O", "O", "O", "O", "O", "O", "O", "Ga", "Ga", "Ga", "Ga", "O", "O", "O", "O", "Ga", "Ga", "Ga", "Ga", "O", "O", "O", "O", "O", "O", "O", "Nb", "Nb", "Ga", "Ga", "Rh", "Rh", "Rh", "Rh", "Nb", "Nb", "Nb", "Nb", "Rh", "Rh", "Rh", "Rh", "Nb", "Nb", "Nb", "Nb"], "cartesian_positions_angstrom": [[0.008, 0.02, -15.171], [-3.032, 0.021, -15.17], [0.005, 2.929, -14.994], [-3.034, 2.929, -14.993], [-4.552, 1.401, -13.168], [-1.514, 1.4, -13.168], [-1.516, 4.45, -13.164], [-4.554, 4.45, -13.164], [-6.072, 0.022, -12.368], [-3.034, 0.022, -12.368], [-4.554, 1.646, -10.97], [-1.516, 1.646, -10.97], [-1.518, 4.213, -10.953], [-4.556, 4.213, -10.952], [-3.038, 2.93, -10.831], [-6.077, 2.93, -10.831], [-1.515, 0.03, -10.029], [-4.554, 0.03, -10.029], [-3.035, 0.052, -9.013], [0.004, 0.052, -9.013], [-3.039, 2.904, -8.927], [-0.001, 2.904, -8.927], [-1.52, 2.925, -7.857], [-4.558, 2.925, -7.857], [-3.038, 5.75, -7.04], [0.0, 5.75, -7.04], [-1.518, 4.542, -7.018], [-4.557, 4.542, -7.018], [-1.518, 1.34, -6.906], [-4.557, 1.34, -6.906], [-3.038, 0.151, -5.075], [0.001, 0.151, -5.075], [-3.038, 2.77, -4.931], [0.0, 2.77, -4.931], [-1.519, 1.561, -4.864], [-4.557, 1.561, -4.864], [-3.038, 4.38, -4.054], [0.0, 4.38, -4.054], [-1.519, 4.423, -3.02], [-4.557, 4.423, -3.02], [-1.519, 1.426, -2.931], [-4.557, 1.426, -2.931], [0.0, 1.469, -1.897], [-3.038, 1.469, -1.897], [-1.519, 4.288, -1.087], [-4.557, 4.288, -1.087], [0.0, 3.079, -1.02], [-3.038, 3.079, -1.02], [0.0, 5.69, -0.913], [-3.038, 5.69, -0.913], [-1.519, 4.504, 0.913], [-4.557, 4.504, 0.913], [-1.519, 1.308, 1.02], [-4.557, 1.308, 1.02], [0.0, 0.099, 1.087], [-3.038, 0.099, 1.087], [-1.519, 2.918, 1.897], [-4.557, 2.918, 1.897], [0.0, 2.961, 2.931], [-3.038, 2.961, 2.931], [0.0, 5.772, 3.02], [-3.038, 5.772, 3.02], [-4.557, 0.006, 4.054], [-1.519, 0.006, 4.054], [0.0, 2.826, 4.864], [-3.038, 2.826, 4.864], [-4.557, 1.616, 4.931], [-1.519, 1.616, 4.931], [-4.557, 4.229, 5.056], [-1.519, 4.23, 5.06], [-6.072, 3.046, 6.896], [-3.042, 3.046, 6.896], [-3.043, 5.657, 6.964], [-6.073, 5.657, 6.964], [-1.52, 4.456, 7.033], [-4.558, 4.451, 7.033], [-3.039, 1.453, 7.839], [-6.073, 1.453, 7.839], [-1.518, 1.441, 8.882], [-4.556, 1.436, 8.906], [-1.52, 4.378, 8.982], [-4.557, 4.374, 8.996], [-0.002, 4.384, 10.014], [-3.036, 4.383, 10.016], [-1.52, 1.548, 10.792], [-4.559, 1.614, 10.806], [-3.017, 2.768, 10.899], [-0.022, 2.77, 10.899], [-0.049, 0.119, 11.067], [-2.989, 0.116, 11.07], [-4.555, 4.502, 12.742], [-4.555, 1.404, 12.756], [-1.515, 1.352, 12.786], [-3.024, 5.743, 13.293], [0.002, 5.741, 13.29], [-4.57, 2.894, 14.007], [-1.533, 2.913, 14.002], [-3.036, 4.255, 15.54], [-0.04, 4.258, 15.534], [-6.094, 1.251, 15.58], [-3.058, 1.249, 15.576], [-1.544, 2.755, 17.323], [-4.581, 2.746, 17.286], [-1.541, 5.682, 17.384], [-4.579, 5.629, 17.353], [-3.064, 4.188, 19.157], [-6.094, 4.187, 19.155], [-3.07, 1.315, 19.18], [-6.09, 1.315, 19.179], [-1.545, 2.792, 21.029], [-4.584, 2.792, 21.033], [-1.546, 5.617, 21.021], [-4.585, 5.615, 21.026]]}, "structure_relaxed_in_r2scan": {"lattice_angstrom": [[0.0, 5.808, 0.0], [-6.077, 0.0, 0.0], [-3.022, 1.154, 37.736]], "species": ["Rh", "Rh", "Rh", "Rh", "Nb", "Nb", "Nb", "Nb", "O", "O", "O", "O", "O", "O", "Ga", "Ga", "Ga", "Ga", "O", "O", "O", "O", "Ga", "Ga", "Ga", "Ga", "O", "O", "O", "O", "O", "O", "O", "O", "Ga", "Ga", "Ga", "Ga", "O", "O", "O", "O", "Ga", "Ga", "Ga", "Ga", "O", "O", "O", "O", "O", "O", "O", "O", "Ga", "Ga", "Ga", "Ga", "O", "O", "O", "O", "Ga", "Ga", "Ga", "Ga", "O", "O", "O", "O", "O", "O", "O", "O", "Ga", "Ga", "Ga", "Ga", "O", "O", "O", "O", "Ga", "Ga", "Ga", "Ga", "O", "O", "O", "O", "O", "O", "O", "Nb", "Nb", "Ga", "Ga", "Rh", "Rh", "Rh", "Rh", "Nb", "Nb", "Nb", "Nb", "Rh", "Rh", "Rh", "Rh", "Nb", "Nb", "Nb", "Nb"], "cartesian_positions_angstrom": [[0.006, 0.002, -15.005], [-3.044, 0.02, -14.919], [-0.006, 2.92, -15.024], [-3.037, 2.925, -14.875], [-4.632, 1.481, -13.132], [-1.444, 1.492, -13.128], [-1.442, 4.361, -13.125], [-4.631, 4.355, -13.124], [-6.076, 0.019, -12.238], [-3.036, 0.017, -12.781], [-4.492, 1.608, -10.935], [-1.584, 1.608, -10.933], [-1.585, 4.24, -10.92], [-4.493, 4.239, -10.92], [-3.038, 2.921, -10.843], [-6.077, 2.922, -10.95], [-1.507, 0.023, -9.975], [-4.572, 0.023, -9.976], [-3.04, 0.044, -8.959], [-0.001, 0.051, -8.944], [-3.038, 2.903, -8.898], [0.001, 2.908, -8.968], [-1.506, 2.92, -7.882], [-4.569, 2.92, -7.882], [-3.038, 5.73, -7.032], [0.0, 5.737, -7.015], [-1.513, 4.521, -6.978], [-4.563, 4.52, -6.977], [-1.513, 1.342, -6.878], [-4.564, 1.342, -6.878], [-3.037, 0.156, -5.049], [0.001, 0.158, -5.039], [-3.038, 2.77, -4.931], [0.0, 2.77, -4.931], [-1.519, 1.561, -4.864], [-4.557, 1.561, -4.864], [-3.038, 4.38, -4.054], [0.0, 4.38, -4.054], [-1.519, 4.423, -3.02], [-4.557, 4.423, -3.02], [-1.519, 1.426, -2.931], [-4.557, 1.426, -2.931], [0.0, 1.469, -1.897], [-3.038, 1.469, -1.897], [-1.519, 4.288, -1.087], [-4.557, 4.288, -1.087], [0.0, 3.079, -1.02], [-3.038, 3.079, -1.02], [0.0, 5.69, -0.913], [-3.038, 5.69, -0.913], [-1.519, 4.504, 0.913], [-4.557, 4.504, 0.913], [-1.519, 1.308, 1.02], [-4.557, 1.308, 1.02], [0.0, 0.099, 1.087], [-3.038, 0.099, 1.087], [-1.519, 2.918, 1.897], [-4.557, 2.918, 1.897], [0.0, 2.961, 2.931], [-3.038, 2.961, 2.931], [0.0, 5.772, 3.02], [-3.038, 5.772, 3.02], [-4.557, 0.006, 4.054], [-1.519, 0.006, 4.054], [0.0, 2.826, 4.864], [-3.038, 2.826, 4.864], [-4.557, 1.616, 4.931], [-1.519, 1.616, 4.931], [-4.56, 4.221, 5.023], [-1.522, 4.222, 5.026], [-6.075, 3.046, 6.867], [-3.044, 3.046, 6.867], [-3.046, 5.663, 6.92], [-6.077, 5.664, 6.923], [-1.522, 4.46, 7.029], [-4.562, 4.455, 7.03], [-3.047, 1.449, 7.836], [-6.08, 1.45, 7.839], [-1.527, 1.442, 8.86], [-4.563, 1.441, 8.881], [-1.522, 4.38, 8.952], [-4.562, 4.378, 8.965], [-0.007, 4.392, 10.005], [-3.039, 4.37, 9.996], [-1.521, 1.538, 10.8], [-4.576, 1.596, 10.814], [-3.024, 2.754, 10.861], [-0.033, 2.771, 10.856], [-0.042, 0.137, 11.026], [-3.0, 0.106, 11.038], [-4.605, 4.515, 12.766], [-4.573, 1.407, 12.741], [-1.511, 1.333, 12.784], [-3.032, 5.678, 13.265], [-0.029, 5.699, 13.338], [-4.549, 2.795, 14.053], [-1.467, 2.721, 14.116], [-2.955, 4.106, 15.436], [0.002, 4.121, 15.53], [-6.04, 1.105, 15.592], [-3.026, 1.072, 15.472], [-1.558, 2.663, 17.344], [-4.457, 2.695, 17.237], [-1.561, 5.514, 17.34], [-4.444, 5.476, 17.335], [-3.045, 4.09, 19.243], [-6.051, 4.07, 19.032], [-3.029, 1.205, 19.107], [-6.032, 1.18, 18.935], [-1.423, 2.578, 20.889], [-4.623, 2.572, 20.898], [-1.419, 5.578, 20.892], [-4.622, 5.574, 20.898]]}}, {"contact_face": "(001)", "contact_strains_percent": [0.6, -3.9], "area_angstrom2": 70.6, "formula": "Ga65Nb35O102Rh27", "electron_barrier_eV": 0.21, "hole_barrier_eV": 3.97, "interface_energy_J_per_m2": 0.22, "rough_electron_barriers_at_the_semiconductors_upper_and_lower_faces_from_the_field_in_its_middle_eV": [0.51, -0.09], "k_mesh": [4, 4, 1], "largest_force_eV_per_angstrom": 0.18, "relaxation_settled": true, "thickest_mixed_layer_angstrom": 1.9, "contact_atoms": 62, "contact_atoms_over_3.6_angstrom_from_the_semiconductors": 33, "structure_from_the_learned_potential": {"lattice_angstrom": [[6.077, 5.808, 0.0], [-6.077, 5.808, 0.0], [-2.276, 1.015, 39.419]], "species": ["Rh", "Rh", "Rh", "Rh", "Rh", "Rh", "Rh", "Rh", "Rh", "Ga", "Nb", "Nb", "Nb", "Nb", "Nb", "Nb", "O", "O", "O", "Nb", "Nb", "O", "O", "O", "O", "Ga", "O", "O", "O", "O", "O", "Ga", "O", "O", "O", "Ga", "Ga", "Ga", "Ga", "Ga", "Ga", "Ga", "O", "O", "O", "O", "O", "O", "O", "O", "Ga", "Ga", "Ga", "Ga", "Ga", "Ga", "Ga", "Ga", "O", "O", "O", "O", "O", "O", "O", "O", "O", "O", "O", "O", "O", "O", "O", "O", "Ga", "Ga", "Ga", "Ga", "Ga", "Ga", "Ga", "Ga", "O", "O", "O", "O", "O", "O", "O", "O", "Ga", "Ga", "Ga", "Ga", "Ga", "Ga", "Ga", "Ga", "O", "O", "O", "O", "O", "O", "O", "O", "O", "O", "O", "O", "O", "O", "O", "O", "Ga", "Ga", "Ga", "Ga", "Ga", "Ga", "Ga", "Ga", "O", "O", "O", "O", "O", "O", "O", "O", "Ga", "Ga", "Ga", "Ga", "Ga", "Ga", "Ga", "Ga", "O", "O", "O", "O", "O", "O", "O", "O", "O", "O", "O", "O", "O", "O", "O", "O", "Ga", "Ga", "Ga", "Ga", "Ga", "Ga", "Ga", "Ga", "O", "O", "O", "O", "O", "O", "O", "O", "Ga", "Ga", "Ga", "Ga", "Ga", "Ga", "O", "O", "O", "O", "O", "Nb", "Nb", "Ga", "O", "O", "Nb", "Nb", "Nb", "Nb", "Nb", "Nb", "Nb", "Rh", "Rh", "Rh", "Rh", "Rh", "Rh", "Rh", "Rh", "Rh", "Nb", "Nb", "Nb", "Nb", "Nb", "Nb", "Nb", "Nb", "Nb", "Rh", "Rh", "Rh", "Rh", "Rh", "Rh", "Rh", "Rh", "Rh", "Nb", "Nb", "Nb", "Nb", "Nb", "Nb", "Nb", "Nb", "Nb"], "cartesian_positions_angstrom": [[-1.6, 4.648, -16.853], [-3.647, 6.665, -16.846], [0.368, 2.694, -16.762], [2.386, 8.522, -16.738], [0.452, 10.581, -16.453], [0.368, 6.538, -16.593], [4.429, 6.428, -16.555], [-1.524, 8.56, -16.319], [2.385, 4.523, -16.406], [-1.883, 2.672, -15.15], [0.629, 8.675, -14.844], [-3.146, 5.24, -14.856], [2.498, 6.364, -14.75], [2.495, 2.434, -14.723], [0.202, 0.954, -14.628], [0.03, 4.349, -14.601], [0.512, 6.57, -14.187], [0.754, 2.844, -13.609], [-1.541, 5.22, -13.517], [4.53, 4.452, -13.465], [-1.315, 7.15, -13.334], [3.085, 5.709, -13.074], [-2.728, 8.658, -12.889], [-0.048, 8.869, -12.843], [5.869, 5.813, -12.887], [-4.574, 4.801, -12.804], [-1.41, 7.245, -11.188], [-1.551, 10.011, -11.088], [1.403, 4.244, -11.002], [1.491, 1.668, -10.988], [-4.52, 4.336, -10.989], [2.898, 3.016, -10.914], [1.586, 7.524, -10.969], [-1.491, 1.642, -10.978], [-1.554, 4.123, -10.946], [0.012, 8.665, -10.831], [-0.019, 2.907, -10.731], [-2.957, 2.825, -10.649], [4.565, 5.818, -10.102], [1.522, 5.856, -10.082], [-1.502, 5.738, -10.051], [-4.55, 5.956, -9.945], [3.049, 5.845, -9.061], [0.008, 5.892, -9.033], [-0.026, 0.018, -9.016], [-2.999, 5.874, -9.006], [3.048, 2.893, -8.985], [-0.016, 8.732, -8.944], [-0.003, 2.892, -8.834], [-3.044, 2.927, -8.796], [-1.54, 8.736, -7.883], [1.556, 2.938, -7.856], [1.475, 8.745, -7.819], [-1.506, 2.937, -7.77], [3.042, 5.753, -7.064], [0.01, 5.764, -7.054], [-0.014, 11.556, -7.039], [-3.032, 5.762, -7.032], [1.535, 4.553, -7.021], [4.548, 4.532, -7.015], [-4.569, 4.56, -7.005], [-1.508, 4.569, -6.98], [-4.541, 7.152, -6.913], [-1.516, 7.166, -6.906], [1.507, 7.149, -6.902], [4.556, 7.132, -6.883], [-3.039, 5.963, -5.066], [0.003, 0.153, -5.07], [0.002, 5.962, -5.071], [3.035, 5.96, -5.075], [-3.038, 8.578, -4.931], [0.0, 2.77, -4.931], [0.0, 8.578, -4.931], [3.038, 8.578, -4.931], [-1.519, 7.369, -4.864], [1.519, 1.561, -4.864], [1.519, 7.369, -4.864], [-1.519, 1.561, -4.864], [-3.038, 4.38, -4.054], [0.0, 10.188, -4.054], [0.0, 4.38, -4.054], [3.038, 4.38, -4.054], [-1.519, 4.423, -3.02], [-4.557, 4.423, -3.02], [1.519, 4.423, -3.02], [4.557, 4.423, -3.02], [-1.519, 7.234, -2.931], [-4.557, 7.234, -2.931], [1.519, 7.234, -2.931], [4.557, 7.234, -2.931], [0.0, 7.276, -1.897], [-3.038, 7.276, -1.897], [3.038, 7.276, -1.897], [0.0, 1.469, -1.897], [-1.519, 4.288, -1.087], [1.519, 10.096, -1.087], [1.519, 4.288, -1.087], [-1.519, 10.096, -1.087], [0.0, 3.079, -1.02], [-3.038, 3.079, -1.02], [3.038, 3.079, -1.02], [0.0, 8.886, -1.02], [0.0, 5.69, -0.913], [-3.038, 5.69, -0.913], [3.038, 5.69, -0.913], [0.0, 11.498, -0.913], [-1.519, 4.504, 0.913], [-4.557, 4.504, 0.913], [1.519, 4.504, 0.913], [4.557, 4.504, 0.913], [-1.519, 7.116, 1.02], [-4.557, 7.116, 1.02], [1.519, 7.116, 1.02], [4.557, 7.116, 1.02], [0.0, 5.907, 1.087], [-3.038, 5.907, 1.087], [3.038, 5.907, 1.087], [0.0, 0.099, 1.087], [-1.519, 2.918, 1.897], [1.519, 8.726, 1.897], [1.519, 2.918, 1.897], [-1.519, 8.726, 1.897], [0.0, 2.961, 2.931], [-3.038, 2.961, 2.931], [3.038, 2.961, 2.931], [0.0, 8.769, 2.931], [0.0, 5.772, 3.02], [-3.038, 5.772, 3.02], [3.038, 5.772, 3.02], [0.0, 11.58, 3.02], [1.519, 5.814, 4.054], [-1.519, 5.814, 4.054], [4.557, 5.814, 4.054], [-4.557, 5.814, 4.054], [0.0, 2.826, 4.864], [3.038, 8.634, 4.864], [-3.038, 8.634, 4.864], [0.0, 8.634, 4.864], [1.519, 1.616, 4.931], [-1.519, 1.616, 4.931], [-1.519, 7.424, 4.931], [1.519, 7.424, 4.931], [1.524, 4.232, 5.058], [-1.522, 4.231, 5.064], [-1.522, 10.045, 5.072], [1.521, 10.046, 5.078], [0.006, 8.857, 6.883], [3.034, 3.056, 6.893], [-3.039, 3.043, 6.899], [-0.005, 3.02, 6.906], [-0.002, 5.659, 6.923], [-0.0, 11.487, 7.006], [-3.047, 5.635, 7.041], [3.052, 5.656, 7.061], [1.51, 4.449, 7.005], [-1.511, 4.424, 7.036], [4.581, 4.465, 7.045], [-4.577, 4.449, 7.075], [0.008, 7.252, 7.783], [-3.08, 7.281, 7.823], [3.078, 7.295, 7.884], [-0.026, 1.454, 7.938], [-1.508, 7.277, 8.852], [1.502, 7.274, 8.901], [1.479, 4.362, 8.932], [-4.552, 7.263, 8.956], [-1.483, 4.326, 8.976], [4.536, 7.293, 9.021], [-1.454, 10.087, 9.004], [1.493, 10.1, 9.045], [3.038, 4.43, 9.858], [-3.008, 4.742, 9.954], [0.019, 4.394, 10.048], [-0.005, 9.829, 10.184], [-1.665, 7.191, 10.732], [1.459, 7.514, 10.759], [2.885, 2.824, 10.81], [5.924, 5.826, 10.949], [0.095, 2.69, 10.958], [-2.965, 3.057, 10.99], [2.98, 5.973, 10.933], [-4.445, 6.968, 11.09], [4.504, 7.338, 11.218], [0.183, 5.667, 12.12], [-4.186, 5.311, 12.315], [-1.589, 10.041, 12.506], [-0.162, 8.252, 12.728], [-3.035, 8.656, 12.909], [2.428, 9.164, 12.992], [-0.119, 11.393, 13.083], [0.135, 3.152, 13.077], [2.781, 5.79, 13.097], [-2.32, 5.958, 13.097], [0.143, 5.658, 14.649], [-1.851, 3.637, 14.801], [2.177, 7.534, 14.941], [0.191, 1.678, 15.046], [2.143, 3.742, 15.047], [-1.873, 7.635, 15.012], [-3.921, 5.65, 15.031], [4.25, 5.667, 15.205], [0.221, 9.519, 15.082], [0.218, 11.442, 17.077], [2.203, 9.511, 16.928], [4.207, 7.661, 16.919], [-1.854, 9.484, 16.951], [0.136, 7.508, 16.874], [2.094, 5.66, 16.896], [-3.885, 7.58, 16.978], [-1.861, 5.595, 16.827], [0.108, 3.769, 16.861], [0.162, 1.822, 18.912], [-3.882, 5.642, 18.968], [-1.891, 3.711, 18.917], [4.196, 5.646, 18.799], [0.16, 9.477, 18.902], [2.151, 7.538, 18.844], [2.18, 3.751, 18.829], [-1.86, 7.573, 18.881], [0.13, 5.635, 18.86], [0.086, 11.452, 20.773], [2.144, 9.373, 20.829], [4.155, 7.501, 20.77], [-1.885, 9.558, 20.845], [0.131, 7.495, 20.875], [2.182, 5.598, 20.909], [-3.852, 7.732, 20.834], [-1.838, 5.68, 20.82], [0.177, 3.801, 20.813]]}, "structure_relaxed_in_r2scan": {"lattice_angstrom": [[6.077, 5.808, 0.0], [-6.077, 5.808, 0.0], [-2.337, 1.203, 39.384]], "species": ["Rh", "Rh", "Rh", "Rh", "Rh", "Rh", "Rh", "Rh", "Rh", "Ga", "Nb", "Nb", "Nb", "Nb", "Nb", "Nb", "O", "O", "O", "Nb", "Nb", "O", "O", "O", "O", "Ga", "O", "O", "O", "O", "O", "Ga", "O", "O", "O", "Ga", "Ga", "Ga", "Ga", "Ga", "Ga", "Ga", "O", "O", "O", "O", "O", "O", "O", "O", "Ga", "Ga", "Ga", "Ga", "Ga", "Ga", "Ga", "Ga", "O", "O", "O", "O", "O", "O", "O", "O", "O", "O", "O", "O", "O", "O", "O", "O", "Ga", "Ga", "Ga", "Ga", "Ga", "Ga", "Ga", "Ga", "O", "O", "O", "O", "O", "O", "O", "O", "Ga", "Ga", "Ga", "Ga", "Ga", "Ga", "Ga", "Ga", "O", "O", "O", "O", "O", "O", "O", "O", "O", "O", "O", "O", "O", "O", "O", "O", "Ga", "Ga", "Ga", "Ga", "Ga", "Ga", "Ga", "Ga", "O", "O", "O", "O", "O", "O", "O", "O", "Ga", "Ga", "Ga", "Ga", "Ga", "Ga", "Ga", "Ga", "O", "O", "O", "O", "O", "O", "O", "O", "O", "O", "O", "O", "O", "O", "O", "O", "Ga", "Ga", "Ga", "Ga", "Ga", "Ga", "Ga", "Ga", "O", "O", "O", "O", "O", "O", "O", "O", "Ga", "Ga", "Ga", "Ga", "Ga", "Ga", "O", "O", "O", "O", "O", "Nb", "Nb", "Ga", "O", "O", "Nb", "Nb", "Nb", "Nb", "Nb", "Nb", "Nb", "Rh", "Rh", "Rh", "Rh", "Rh", "Rh", "Rh", "Rh", "Rh", "Nb", "Nb", "Nb", "Nb", "Nb", "Nb", "Nb", "Nb", "Nb", "Rh", "Rh", "Rh", "Rh", "Rh", "Rh", "Rh", "Rh", "Rh", "Nb", "Nb", "Nb", "Nb", "Nb", "Nb", "Nb", "Nb", "Nb"], "cartesian_positions_angstrom": [[-1.604, 4.536, -16.826], [-3.672, 6.489, -16.665], [0.357, 2.55, -16.616], [2.364, 8.371, -16.566], [0.43, 10.377, -16.445], [0.331, 6.412, -16.603], [4.43, 6.235, -16.456], [-1.625, 8.406, -16.352], [2.32, 4.414, -16.382], [-1.748, 2.489, -15.177], [0.426, 8.438, -14.837], [-3.149, 4.854, -14.878], [2.402, 6.264, -14.768], [2.421, 2.409, -14.677], [0.31, 0.735, -14.642], [-0.007, 4.365, -14.525], [0.497, 6.383, -13.887], [0.785, 2.959, -13.506], [-1.656, 5.17, -13.55], [4.463, 4.498, -13.411], [-1.378, 7.104, -13.289], [3.054, 5.706, -13.025], [-2.735, 8.642, -12.837], [-0.11, 8.831, -12.783], [5.902, 5.743, -12.834], [-4.645, 4.584, -12.842], [-1.431, 7.276, -11.089], [-1.568, 10.024, -11.016], [1.415, 4.227, -10.919], [1.49, 1.673, -10.934], [-4.524, 4.297, -10.943], [2.909, 2.998, -10.903], [1.581, 7.51, -10.896], [-1.508, 1.658, -10.931], [-1.542, 4.146, -10.893], [0.0, 8.648, -10.811], [-0.017, 2.909, -10.744], [-2.976, 2.858, -10.658], [4.561, 5.832, -10.081], [1.526, 5.85, -10.06], [-1.506, 5.754, -10.003], [-4.556, 5.928, -9.967], [3.049, 5.844, -9.012], [0.013, 5.88, -8.979], [-0.02, 0.013, -8.988], [-3.022, 5.867, -8.967], [3.054, 2.904, -8.938], [-0.014, 8.734, -8.902], [-0.009, 2.906, -8.819], [-3.039, 2.934, -8.781], [-1.535, 8.743, -7.864], [1.55, 2.948, -7.862], [1.485, 8.741, -7.816], [-1.506, 2.942, -7.77], [3.053, 5.755, -7.059], [0.01, 5.753, -7.041], [-0.005, 11.558, -7.039], [-3.038, 5.754, -7.026], [1.545, 4.555, -6.979], [4.557, 4.535, -6.973], [-4.57, 4.547, -6.96], [-1.511, 4.562, -6.933], [-4.538, 7.162, -6.883], [-1.52, 7.162, -6.877], [1.508, 7.142, -6.869], [4.569, 7.141, -6.853], [-3.04, 5.971, -5.036], [0.002, 0.16, -5.04], [0.004, 5.969, -5.041], [3.032, 5.966, -5.044], [-3.038, 8.578, -4.931], [0.0, 2.77, -4.931], [0.0, 8.578, -4.931], [3.038, 8.578, -4.931], [-1.519, 7.369, -4.864], [1.519, 1.561, -4.864], [1.519, 7.369, -4.864], [-1.519, 1.561, -4.864], [-3.038, 4.38, -4.054], [0.0, 10.188, -4.054], [0.0, 4.38, -4.054], [3.038, 4.38, -4.054], [-1.519, 4.423, -3.02], [-4.557, 4.423, -3.02], [1.519, 4.423, -3.02], [4.557, 4.423, -3.02], [-1.519, 7.234, -2.931], [-4.557, 7.234, -2.931], [1.519, 7.234, -2.931], [4.557, 7.234, -2.931], [0.0, 7.276, -1.897], [-3.038, 7.276, -1.897], [3.038, 7.276, -1.897], [0.0, 1.469, -1.897], [-1.519, 4.288, -1.087], [1.519, 10.096, -1.087], [1.519, 4.288, -1.087], [-1.519, 10.096, -1.087], [0.0, 3.079, -1.02], [-3.038, 3.079, -1.02], [3.038, 3.079, -1.02], [0.0, 8.886, -1.02], [0.0, 5.69, -0.913], [-3.038, 5.69, -0.913], [3.038, 5.69, -0.913], [0.0, 11.498, -0.913], [-1.519, 4.504, 0.913], [-4.557, 4.504, 0.913], [1.519, 4.504, 0.913], [4.557, 4.504, 0.913], [-1.519, 7.116, 1.02], [-4.557, 7.116, 1.02], [1.519, 7.116, 1.02], [4.557, 7.116, 1.02], [0.0, 5.907, 1.087], [-3.038, 5.907, 1.087], [3.038, 5.907, 1.087], [0.0, 0.099, 1.087], [-1.519, 2.918, 1.897], [1.519, 8.726, 1.897], [1.519, 2.918, 1.897], [-1.519, 8.726, 1.897], [0.0, 2.961, 2.931], [-3.038, 2.961, 2.931], [3.038, 2.961, 2.931], [0.0, 8.769, 2.931], [0.0, 5.772, 3.02], [-3.038, 5.772, 3.02], [3.038, 5.772, 3.02], [0.0, 11.58, 3.02], [1.519, 5.814, 4.054], [-1.519, 5.814, 4.054], [4.557, 5.814, 4.054], [-4.557, 5.814, 4.054], [0.0, 2.826, 4.864], [3.038, 8.634, 4.864], [-3.038, 8.634, 4.864], [0.0, 8.634, 4.864], [1.519, 1.616, 4.931], [-1.519, 1.616, 4.931], [-1.519, 7.424, 4.931], [1.519, 7.424, 4.931], [1.526, 4.224, 5.022], [-1.522, 4.223, 5.027], [-1.524, 10.038, 5.042], [1.517, 10.038, 5.041], [0.004, 8.862, 6.853], [3.042, 3.061, 6.863], [-3.04, 3.053, 6.864], [0.003, 3.03, 6.866], [0.004, 5.681, 6.887], [0.001, 11.496, 6.955], [-3.04, 5.662, 6.991], [3.048, 5.664, 7.011], [1.51, 4.459, 6.995], [-1.507, 4.446, 7.016], [4.584, 4.473, 7.048], [-4.569, 4.467, 7.066], [-0.005, 7.261, 7.791], [-3.083, 7.29, 7.84], [3.068, 7.297, 7.871], [-0.016, 1.455, 7.923], [-1.516, 7.278, 8.852], [1.497, 7.285, 8.885], [1.488, 4.354, 8.895], [-4.558, 7.271, 8.94], [-1.477, 4.343, 8.918], [4.538, 7.281, 8.951], [-1.461, 10.091, 8.983], [1.5, 10.148, 8.994], [3.032, 4.436, 9.856], [-2.997, 4.786, 9.922], [0.014, 4.365, 10.024], [0.009, 9.853, 10.162], [-1.677, 7.179, 10.763], [1.421, 7.617, 10.74], [2.907, 2.858, 10.828], [5.95, 5.807, 10.964], [0.071, 2.658, 10.929], [-2.981, 3.061, 10.87], [3.01, 5.946, 10.932], [-4.464, 7.009, 11.15], [4.48, 7.325, 11.195], [0.172, 5.607, 12.071], [-4.152, 5.336, 12.358], [-1.401, 9.936, 12.429], [-0.08, 8.22, 12.781], [-2.985, 8.79, 12.917], [2.581, 9.103, 12.906], [-0.131, 11.435, 13.113], [0.032, 3.081, 13.102], [2.702, 5.988, 13.109], [-2.298, 5.985, 13.181], [0.077, 5.718, 14.592], [-1.939, 3.753, 14.868], [2.064, 7.648, 14.916], [0.066, 1.73, 15.113], [2.027, 3.766, 14.959], [-1.952, 7.716, 14.967], [-4.043, 5.727, 15.025], [4.139, 5.696, 15.114], [0.132, 9.583, 15.047], [0.096, 11.457, 17.088], [2.118, 9.546, 16.95], [4.08, 7.666, 16.95], [-1.972, 9.549, 16.98], [0.058, 7.6, 16.882], [2.035, 5.713, 16.89], [-3.958, 7.644, 16.995], [-1.948, 5.698, 16.846], [0.034, 3.832, 16.883], [0.062, 1.854, 18.849], [-3.98, 5.69, 18.919], [-1.968, 3.772, 18.875], [4.105, 5.688, 18.851], [0.069, 9.527, 18.914], [2.073, 7.594, 18.89], [2.075, 3.804, 18.866], [-1.96, 7.638, 18.925], [0.056, 5.707, 18.838], [0.022, 11.507, 20.786], [2.078, 9.452, 20.84], [4.124, 7.602, 20.798], [-1.956, 9.607, 20.861], [0.055, 7.576, 20.892], [2.089, 5.665, 20.907], [-4.0, 7.759, 20.797], [-1.911, 5.691, 20.779], [0.044, 3.818, 20.805]]}}], "notes_on_the_results": {"notes": ["in cells 1 and 3 one or more of the contact's atoms have at least four O neighbours, as in their oxide, which the mixed layer's thickness can miss; the barrier is that of this reacted interface", "at electron barriers under 0.31 eV the Fermi level is inside r²SCAN's own conduction band, whose electrons may hold the barrier up", "in 2 of its 3 cells the two crystals have mixed, so the interface isn't abrupt: the barrier there is that of the mixed layer found, and not of the contact's own crystal and face, and the interface energy includes the heat of that reaction, as far as this thin cell and short search let it go", "the search could add or remove atoms at the chemical potentials given, as if from a reservoir, and the interface energy includes what that gained; had the two crystals been their only source, with pure elements left over, the same cells would give 1.00 J/m², or less if those elements reacted in turn", "the valence edge is the highest level on the k-mesh, without spin–orbit coupling, so the gap and the hole barrier may be a little over this method's converged values"]}, "run_times": ["structure search with the learned potential PET-MAD, 5 runs (113 to 248 atoms): 673 to 1,227 s each on 16 vCPUs (AMD EPYC).", "r²SCAN relaxation, 3 runs (113 to 229 atoms): 208 to 1,040 s each on 16 vCPUs (AMD EPYC).", "r²SCAN single point (179 atoms): 802 s on 16 vCPUs (AMD EPYC).", "r²SCAN single point (113 atoms): 110 s on 16 vCPUs (AMD EPYC).", "r²SCAN single point (229 atoms): 291 s on 60 vCPUs (AMD EPYC)."]}